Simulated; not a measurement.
{"formula": "Cs2LaNp3O12", "space_group": "C2/m", "property": "magnetic ground state among collinear orders", "method": {"name": "r²SCAN+U (U = 1 eV on Np)", "program": "dft", "known_error": "Our tests don't give its error for the magnetic order of a compound of Np or Pu, and it can choose the wrong order, or give one to a crystal that really has none."}, "notes": ["The moments are spins alone, and a site's is that within a sphere whose radius is about 0.4 of its atom's shortest bond.", "A label such as Np2 counts that element's sites, in the structure's order.", "The values with spin–orbit coupling rest on a further run, with no atom moved and the spins started along c. All the others leave it out. A small change in an actinide's spin doesn't show that the coupling matters little.", "The moments on neptunium are the spins alone, without the orbital moment, which opposes the spin and is usually as large or larger. The real moments on neptunium, and their order, may be quite different, or they may vanish.", "With spin–orbit coupling a gap in r²SCAN+U is usually too narrow, so it needn't be nearer the real one than the gap without.", "With a U, an order of the f orbitals can distort a crystal far more than it really does."], "caution": "Some of these results are doubtful; see the notes after them.", "structure": {"cell": {"a": 13.222, "b": 8.04, "c": 7.763, "beta": 122.06}, "sites": [["Cs", "4i", 0.3864, 0, 0.6219], ["La", "2a", 0, 0, 0], ["Np", "2c", 0, 0, 0.5], ["Np", "4e", 0.25, 0.25, 0], ["O", "4i", 0.0875, 0, 0.3669], ["O", "4i", 0.301, 0, 0.0789], ["O", "8j", 0.1078, 0.183, 0.6954], ["O", "8j", 0.1396, 0.2265, 0.0873]], "relaxed_in": "r²SCAN+U (U = 1 eV on Np)", "starting_structure": "a calculated one from the Alexandria database"}, "values": {"magnetic_order": "antiferromagnetic", "kind_of_order_is_decided_in_this_method": true, "net_moment_μB_per_formula_unit": 0.0, "site_moments_μB": {"Np2": [0.96, -0.96], "O4": [0.05, -0.05]}, "with_spin_orbit": {"sizes_of_spin_moments_μB": {"Np": {"from": 0.0, "to": 0.89}}}, "without_it_on_the_same_k_points": {"sizes_of_spin_moments_μB": {"Np": {"from": 0.0, "to": 0.96}}}, "list_of_orders": [{"order": "spins opposed in all of the Np2–Np2 pairs at 4.02 Å, none at 6.61 Å and all at 7.03 Å", "energy_meV_per_magnetic_atom": -7.2}, {"order": "the ground state's order (spins opposed in all of the Np2–Np2 pairs at 4.02 Å, all at 6.61 Å and all at 7.03 Å)", "energy_meV_per_magnetic_atom": -7.1}, {"order": "spins opposed in all of the Np2–Np2 pairs at 4.02 Å, none at 6.61 Å and none at 7.03 Å", "energy_meV_per_magnetic_atom": -7.0}, {"order": "spins opposed in all of the Np2–Np2 pairs at 4.02 Å, all at 6.61 Å and none at 7.03 Å", "energy_meV_per_magnetic_atom": -6.9}, {"order": "parallel spins", "energy_meV_per_magnetic_atom": 0}]}, "ground_state": {"method": "r²SCAN+U", "program": "dft", "energy_above_hull_meV_per_atom": 22}, "notes_on_the_results": {"notes": ["By their coarse meshes of k-points, the list's energies can be several meV off.", "The crystal's relaxation began in space group R-3m with 18 atoms in the primitive cell, and didn't keep that symmetry.", "Spins are opposed in all of the Np2–Np2 pairs at 4.02 Å. The spins form alternating (110) layers, 3.3 Å apart. The pairs that O bridges at over 140° are Np–O–Np at 4.02 Å (145°), all opposed.", "This is the lowest state found from ten collinear starts. The list's distances and energies, per magnetic atom, are from rougher runs with fewer k-points, on the structure relaxed from parallel spins. With the full k-points, and relaxed only where that promised a gain, this state lies 7.2 meV per magnetic atom below parallel spins. Relaxing this order promised next to no gain, so its structure is the one to which the parallel start relaxed. The order that is lowest in the list has no final run to set against this one, so the pattern of the opposed spins is in doubt. The list leaves out further states, from −3.4 up. The atoms that count as magnetic here are 2/3 of the Np.", "The electrons with a U may settle in several states, and this is the lowest that a search found in this cell. The orbitals with a U have less symmetry than the starting structure, and the atoms were free to follow. A run that starts from free atoms' orbitals, with high parallel spins, ends instead in a metal. That lies 17 meV per atom above the lowest state that a search of the orbitals finds, with both on a starting guess that a learned potential had relaxed and DFT hadn't."]}}